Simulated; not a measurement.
{"material": "amorphous Mg₀.₆Ta₀.₄O₁.₆ on 4H-SiC", "family": "amorphous insulators on GaN and silicon carbide", "design": {"channel": "4H-SiC", "host": "Mg", "guest": "Ta", "share": 0.4, "nitrogen": 0}, "what": "one cell of amorphous Mg₀.₆Ta₀.₄O₁.₆", "formula": "Mg27Ta18O72", "method": "Quenched from the melt with the learned potential PET-MAD, which also gave the vibrations, and relaxed with its cell in r²SCAN (our DFT code). The gap with vibrations is from one snapshot, so its difference from the gap at rest is noisy. A gap is at Γ. It passes over one filled level for every 20 anions, and up to as many empty ones that are spread over fewer than ten atoms. The optical permittivity is from r²SCAN in VASP.", "check_against_measurements": {"summary": "Barriers for holes were compared with 18 photoemission values from three groups, mostly of simple oxides on GaN. A change of insulator within one group's values was 0.63 eV off, against 1.03 eV for predicting no change, but among the metal oxides alone it was hardly better than predicting no change. Barriers for electrons failed the same check (1.6 eV off, no better than no change), and oxynitrides, the interface's own dipole and the other properties are unchecked.", "properties": {"barrier for holes": {"bar": "missed, with an error in a change of 0.63 eV, where 0.5 was allowed and predicting no change gives 1.03", "least_change_taken_as_resolved": "0.65 eV"}}, "failed": {"barrier for electrons": "an error in a change of 1.63 eV, against a bar of 0.50 and 1.60 for predicting no change"}}, "known_limit": "Against 12 measured cases on GaN and SiC, ten of this method's conduction edges were within about 0.8 eV, as often high as low. MgO's was about 3 eV too low, and that of an oxide of Al and Ti 1.5 eV too high. So a change in the barrier for electrons between insulators was no better than predicting none.", "caveats": ["By our own rule, a cell is partly crystallised if its cations' strongest Bragg peak is over half a perfect crystal's. Glassy ones have 0.15 to 0.4 of it, and some lie between.", "The hybrid's gaps of these glasses can miss those of real films by about 2 eV either way. Silica's is 9.9 eV against a measured 8.9 (Afanas'ev and Stesmans, 2000), and MgO's barriers on GaN are 2.3 eV for holes and 0.1 for electrons, against a measured 1.2 and 2.8 (Supardan and colleagues, 2019)."], "quench_ps": 14.4, "partly_crystallised": false, "density_g_cm3": 5.514, "optical_permittivity_zz": 3.247, "gap_ev": {"r2scan": 4.148, "hse06": 5.248, "dielectric_dependent_pbe0": 6.556, "dielectric_dependent_pbe0_with_vibrations": 6.682}, "cations": {"Mg": {"anions_around": 4.963, "median_bond_angstrom": 2.037}, "Ta": {"anions_around": 5.5, "median_bond_angstrom": 1.957}}, "largest_force_left_ev_angstrom": 0.048, "structure_from_learned_potential": {"lattice_angstrom": [[11.543, 0.0, 0.0], [0.0, 11.543, 0.0], [0.0, 0.0, 11.543]], "sites_fractional": [["O", 0.329, 0.0911, 0.465], ["Mg", 0.2509, 0.3854, 0.2047], ["O", 0.9596, 0.6194, 0.1468], ["O", 0.5561, 0.7544, 0.6813], ["Mg", 0.9188, 0.7819, 0.127], ["O", 0.1857, 0.2676, 0.8631], ["Mg", 0.4955, 0.3523, 0.7018], ["O", 0.8094, 0.3851, 0.9117], ["O", 0.1097, 0.4748, 0.279], ["Mg", 0.4082, 0.7467, 0.5844], ["O", 0.9482, 0.1951, 0.9056], ["O", 0.1152, 0.9429, 0.4953], ["O", 0.4963, 0.8734, 0.3449], ["O", 0.8454, 0.6432, 0.622], ["O", 0.3944, 0.7772, 0.136], ["O", 0.5431, 0.9933, 0.6226], ["O", 0.3994, 0.1017, 0.2288], ["O", 0.2808, 0.0562, 0.7381], ["Mg", 0.3867, 0.7415, 0.3023], ["Mg", 0.6515, 0.8787, 0.576], ["O", 0.5317, 0.0671, 0.9686], ["O", 0.4232, 0.2095, 0.6266], ["O", 0.7518, 0.3965, 0.2748], ["O", 0.1309, 0.7644, 0.7517], ["O", 0.421, 0.2944, 0.9064], ["Mg", 0.5569, 0.1655, 0.2161], ["Ta", 0.4972, 0.6478, 0.7937], ["O", 0.5576, 0.2992, 0.1028], ["Mg", 0.366, 0.9827, 0.3443], ["Mg", 0.146, 0.1071, 0.4444], ["O", 0.8971, 0.5653, 0.3979], ["Ta", 0.3925, 0.0391, 0.6165], ["O", 0.9177, 0.3588, 0.6896], ["Mg", 0.9074, 0.4795, 0.2376], ["Ta", 0.0961, 0.5277, 0.4343], ["O", 0.3268, 0.3929, 0.7324], ["O", 0.729, 0.1851, 0.0117], ["Mg", 0.101, 0.1197, 0.8846], ["O", 0.339, 0.3508, 0.3428], ["Ta", 0.2779, 0.3973, 0.9018], ["O", 0.5802, 0.231, 0.3747], ["O", 0.7285, 0.7675, 0.2142], ["O", 0.2636, 0.2588, 0.0901], ["Ta", 0.6735, 0.698, 0.065], ["O", 0.9703, 0.9774, 0.3194], ["Ta", 0.0938, 0.8523, 0.3597], ["O", 0.111, 0.6899, 0.3933], ["Mg", 0.1154, 0.5711, 0.1185], ["O", 0.4114, 0.6549, 0.4463], ["Mg", 0.2345, 0.5209, 0.6708], ["Mg", 0.7488, 0.8029, 0.8639], ["O", 0.555, 0.4913, 0.3146], ["O", 0.6828, 0.7538, 0.4485], ["O", 0.74, 0.4, 0.5275], ["O", 0.9532, 0.4005, 0.0899], ["Ta", 0.4043, 0.4982, 0.3929], ["Mg", 0.2448, 0.6882, 0.8559], ["O", 0.0583, 0.5767, 0.6071], ["O", 0.6434, 0.662, 0.8875], ["O", 0.4119, 0.5342, 0.926], ["O", 0.105, 0.0679, 0.0493], ["O", 0.6381, 0.0137, 0.1899], ["Mg", 0.2708, 0.2312, 0.7151], ["Ta", 0.2616, 0.1082, 0.1371], ["O", 0.9153, 0.1788, 0.1627], ["O", 0.7266, 0.532, 0.0556], ["O", 0.1433, 0.2118, 0.5998], ["Ta", 0.3708, 0.6216, 0.0659], ["O", 0.9609, 0.5893, 0.8532], ["O", 0.1599, 0.0898, 0.2674], ["Mg", 0.8773, 0.9993, 0.4591], ["Mg", 0.7098, 0.0079, 0.0239], ["Mg", 0.1719, 0.9211, 0.6752], ["O", 0.6314, 0.276, 0.8089], ["O", 0.19, 0.523, 0.8406], ["O", 0.9303, 0.8116, 0.4364], ["O", 0.3243, 0.8878, 0.5912], ["O", 0.8227, 0.7277, 0.9988], ["O", 0.9617, 0.1484, 0.4645], ["Mg", 0.6185, 0.4515, 0.1574], ["Ta", 0.8737, 0.2728, 0.0209], ["Mg", 0.6759, 0.4849, 0.8827], ["Ta", 0.9884, 0.2499, 0.5861], ["O", 0.8727, 0.9514, 0.0929], ["O", 0.2548, 0.8577, 0.3113], ["O", 0.4938, 0.4096, 0.506], ["Ta", 0.561, 0.2233, 0.9518], ["O", 0.5359, 0.607, 0.1092], ["O", 0.7168, 0.9762, 0.4115], ["O", 0.2446, 0.4993, 0.4919], ["O", 0.8155, 0.929, 0.6063], ["O", 0.0439, 0.9993, 0.7695], ["O", 0.3469, 0.5716, 0.24], ["O", 0.7711, 0.9772, 0.8587], ["Mg", 0.2305, 0.8391, 0.121], ["Mg", 0.8907, 0.5447, 0.0025], ["Mg", 0.4543, 0.8973, 0.0036], ["Ta", 0.9886, 0.0362, 0.1653], ["O", 0.6222, 0.8466, 0.01], ["O", 0.0094, 0.3869, 0.4843], ["O", 0.4089, 0.7453, 0.9139], ["O", 0.8959, 0.8088, 0.7718], ["O", 0.2538, 0.4782, 0.0615], ["O", 0.35, 0.6449, 0.708], ["O", 0.0698, 0.853, 0.1843], ["Mg", 0.8055, 0.2708, 0.7804], ["Mg", 0.4195, 0.2442, 0.4549], ["O", 0.2122, 0.6924, 0.0337], ["O", 0.3063, 0.9758, 0.0484], ["Mg", 0.8823, 0.4747, 0.5785], ["Ta", 0.8301, 0.696, 0.4694], ["Ta", 0.6492, 0.3766, 0.4007], ["Ta", 0.6489, 0.8946, 0.2966], ["Ta", 0.9914, 0.6798, 0.7325], ["Ta", 0.8821, 0.9879, 0.7426], ["O", 0.8761, 0.1445, 0.6805], ["O", 0.563, 0.5029, 0.753]]}, "structure_after_r2scan": {"lattice_angstrom": [[11.526, -0.223, 0.204], [-0.223, 11.57, 0.113], [0.204, 0.113, 11.447]], "sites_fractional": [["O", 0.3299, 0.1014, 0.4739], ["Mg", 0.2453, 0.3812, 0.2097], ["O", 0.9544, 0.6183, 0.143], ["O", 0.5599, 0.7606, 0.6693], ["Mg", 0.9194, 0.7794, 0.122], ["O", 0.1938, 0.261, 0.8679], ["Mg", 0.5051, 0.3613, 0.69], ["O", 0.8186, 0.3897, 0.9172], ["O", 0.1047, 0.4752, 0.2762], ["Mg", 0.4149, 0.7507, 0.5747], ["O", 0.9552, 0.2005, 0.9101], ["O", 0.1244, 0.9476, 0.4958], ["O", 0.4925, 0.866, 0.3491], ["O", 0.8343, 0.6321, 0.6334], ["O", 0.3889, 0.7723, 0.1302], ["O", 0.552, 0.0021, 0.6473], ["O", 0.3932, 0.0823, 0.2433], ["O", 0.2866, 0.0481, 0.7398], ["Mg", 0.3778, 0.7399, 0.2975], ["Mg", 0.6532, 0.8932, 0.5767], ["O", 0.531, 0.0665, 0.9682], ["O", 0.433, 0.2131, 0.6298], ["O", 0.7513, 0.3969, 0.2682], ["O", 0.1353, 0.7668, 0.743], ["O", 0.4229, 0.2947, 0.9125], ["Mg", 0.5507, 0.1535, 0.2222], ["Ta", 0.5018, 0.6504, 0.7858], ["O", 0.557, 0.2901, 0.1076], ["Mg", 0.3579, 0.9677, 0.378], ["Mg", 0.1517, 0.1132, 0.4517], ["O", 0.8935, 0.5697, 0.4026], ["Ta", 0.4048, 0.0452, 0.6227], ["O", 0.9186, 0.3622, 0.691], ["Mg", 0.9092, 0.48, 0.2434], ["Ta", 0.0976, 0.535, 0.4308], ["O", 0.3353, 0.3933, 0.7279], ["O", 0.7318, 0.187, 0.0047], ["Mg", 0.1007, 0.1166, 0.8927], ["O", 0.3333, 0.3504, 0.3472], ["Ta", 0.283, 0.397, 0.8971], ["O", 0.5752, 0.2306, 0.374], ["O", 0.7147, 0.7664, 0.2107], ["O", 0.2648, 0.2442, 0.1132], ["Ta", 0.6686, 0.6998, 0.0618], ["O", 0.9457, 0.9594, 0.3276], ["Ta", 0.0888, 0.8593, 0.3621], ["O", 0.1155, 0.6924, 0.3818], ["Mg", 0.1023, 0.5501, 0.1031], ["O", 0.4129, 0.6538, 0.4411], ["Mg", 0.2414, 0.519, 0.6667], ["Mg", 0.7511, 0.8054, 0.8606], ["O", 0.5575, 0.4914, 0.3089], ["O", 0.6963, 0.7687, 0.4457], ["O", 0.7351, 0.3913, 0.5264], ["O", 0.965, 0.405, 0.0894], ["Ta", 0.4043, 0.4996, 0.3873], ["Mg", 0.2431, 0.6867, 0.8495], ["O", 0.0538, 0.5807, 0.6015], ["O", 0.6424, 0.666, 0.88], ["O", 0.414, 0.533, 0.9174], ["O", 0.1021, 0.0653, 0.0577], ["O", 0.6373, 0.0089, 0.1905], ["Mg", 0.2757, 0.2295, 0.7161], ["Ta", 0.26, 0.0916, 0.1511], ["O", 0.9101, 0.1757, 0.1677], ["O", 0.717, 0.5334, 0.0436], ["O", 0.1472, 0.2234, 0.6052], ["Ta", 0.3679, 0.6185, 0.0593], ["O", 0.9687, 0.5966, 0.8543], ["O", 0.1446, 0.0674, 0.2794], ["Mg", 0.8588, 0.0267, 0.4559], ["Mg", 0.7098, 0.0078, 0.0238], ["Mg", 0.175, 0.924, 0.6674], ["O", 0.6359, 0.2959, 0.814], ["O", 0.1919, 0.5174, 0.8368], ["O", 0.954, 0.7966, 0.4742], ["O", 0.3434, 0.8974, 0.5635], ["O", 0.8218, 0.7295, 0.9952], ["O", 0.9731, 0.1532, 0.4654], ["Mg", 0.6155, 0.4469, 0.1522], ["Ta", 0.8793, 0.2762, 0.025], ["Mg", 0.678, 0.4812, 0.8717], ["Ta", 0.9929, 0.2571, 0.5879], ["O", 0.8698, 0.9493, 0.0934], ["O", 0.2518, 0.8567, 0.3061], ["O", 0.4933, 0.4108, 0.5029], ["Ta", 0.5609, 0.224, 0.9546], ["O", 0.5289, 0.6037, 0.1038], ["O", 0.698, 0.9904, 0.4175], ["O", 0.2426, 0.5019, 0.4893], ["O", 0.8173, 0.9408, 0.6019], ["O", 0.0493, 0.0054, 0.7661], ["O", 0.3446, 0.5658, 0.2388], ["O", 0.7779, 0.9786, 0.8592], ["Mg", 0.2243, 0.8285, 0.1206], ["Mg", 0.884, 0.5464, 0.0005], ["Mg", 0.4528, 0.896, 0.0028], ["Ta", 0.9805, 0.0328, 0.1725], ["O", 0.621, 0.8467, 0.0037], ["O", 0.0053, 0.3905, 0.4808], ["O", 0.4083, 0.7419, 0.9097], ["O", 0.8985, 0.8121, 0.7613], ["O", 0.2544, 0.4685, 0.059], ["O", 0.3525, 0.6486, 0.7028], ["O", 0.0639, 0.8556, 0.1865], ["Mg", 0.8094, 0.2697, 0.7906], ["Mg", 0.4161, 0.2499, 0.4558], ["O", 0.2079, 0.6819, 0.0311], ["O", 0.3023, 0.971, 0.0483], ["Mg", 0.8763, 0.4716, 0.5757], ["Ta", 0.8318, 0.6956, 0.4821], ["Ta", 0.6463, 0.376, 0.3983], ["Ta", 0.6463, 0.892, 0.3038], ["Ta", 0.9922, 0.6826, 0.7259], ["Ta", 0.8883, 0.9896, 0.7387], ["O", 0.879, 0.1492, 0.684], ["O", 0.5689, 0.5112, 0.7403]]}, "run_times": ["r²SCAN and HSE06 on the channel's crystal in our DFT code (8 atoms): 8 s on 16 vCPUs (Intel Xeon).", "melt, quench and vibrations of the glass with PET-MAD, 6 runs (117 atoms): 2,294 to 2,632 s each on 4 vCPUs (AMD EPYC).", "r²SCAN relaxation of the glass in our DFT code, 6 runs (117 atoms): 145 to 915 s each on 16 vCPUs (AMD EPYC, Intel Xeon).", "levels of the glass in our DFT code, once with HSE06 and twice with dielectric-dependent PBE0, 6 runs (117 atoms): 263 to 670 s each on 16 vCPUs (AMD EPYC, Intel Xeon).", "melt and quench of the insulator on the channel with PET-MAD, 10 runs (284 atoms): 1,357 to 2,039 s each on 16 vCPUs (AMD EPYC).", "r²SCAN relaxation of the stack in our DFT code, 10 runs (380 atoms): 236 to 655 s each on 16 vCPUs (Intel Xeon)."]}